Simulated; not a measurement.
{"formula": "Ba3Bi2RuO9", "space_group": "P-1", "property": "effective masses", "method": {"name": "r²SCAN without spin–orbit coupling or phonons, as the bare bands' conductivity masses, averaged over each edge's carriers at 300 K", "program": "The DFT code and BoltzTraP2 26.3.1", "known_error": "We have no test on magnets, whose masses depend strongly on the functional."}, "notes": ["A carrier's mass is the harmonic mean over directions.", "The distance to the next band is the least at one k-point, among the states within 0.1 eV of the edge.", "Spin–orbit coupling on its heavy atoms can change the masses markedly.", "The moments are held in their order, which a real crystal may have lost at 300 K. Another order, even of nearly the same energy, can halve or double a heavy mass.", "Coordinates of k are in the reciprocal axes of the conventional cell.", "The remaining notes are on the crystal's structure and ground state.", "With spin–orbit coupling a gap in r²SCAN is usually too narrow, so it needn't be nearer the real one than the gap without.", "The magnetic orders were compared without spin–orbit coupling, which is strong on Ru, and can change which is lowest.", "r²SCAN can choose the wrong magnetic order, or give one to a crystal that really has none."], "caution": "Some of these results are doubtful; see the notes after them.", "values": {"electron_mass_mₑ": 0.82, "electron_masses_by_direction_mₑ": {"at 8° from b": 0.39, "at 9° from the normal to the bc plane": 1.2, "at 22° from c": 4.2}, "electron_density_of_states_mass_mₑ": 1.5, "effective_density_of_conduction_states_at_300_K_per_cm3": 4.5e+19, "conduction_bottom_at": "zone-boundary point k = (0.5, 0.5, 0.5)", "distance_to_the_next_conduction_band_of_its_spin_eV": 0.29, "hole_mass_mₑ": 0.44, "hole_masses_by_direction_mₑ": {"at 17° from [101]": 0.39, "at 27° from [11−1]": 0.43, "at 5° from b": 0.53}, "hole_density_of_states_mass_mₑ": 0.85, "effective_density_of_valence_states_at_300_K_per_cm3": 2e+19, "valence_top_at": "near k = (0.49, 0.5, 0.75)", "distance_to_the_next_valence_band_of_its_spin_eV": 0.29}, "structure": {"cell": {"a": 6.026, "b": 8.602, "c": 10.51, "alpha": 65.68, "beta": 72.88, "gamma": 89.48}, "sites": [["Ba", "2i", 0.1787, 0.4173, 0.6565], ["Ba", "2i", 0.1741, 0.9297, 0.6578], ["Ba", "2i", 0.5003, 0.7616, 0.0049], ["Bi", "1a", 0, 0, 0], ["Bi", "1c", 0, 0.5, 0], ["Bi", "2i", 0.3282, 0.3303, 0.33], ["Ru", "2i", 0.3315, 0.8344, 0.3331], ["O", "2i", 0.0079, 0.7533, 0.4647], ["O", "2i", -0.0298, 0.7296, 0.0241], ["O", "2i", 0.088, 0.3913, 0.1974], ["O", "2i", 0.212, 0.9284, 0.1623], ["O", "2i", 0.3534, 0.6139, 0.3196], ["O", "2i", 0.3469, 0.0761, 0.8065], ["O", "2i", 0.3076, 0.0579, 0.3511], ["O", "2i", 0.3571, 0.5844, 0.8732], ["O", "2i", 0.4543, 0.7465, 0.4989]], "relaxed_in": "r²SCAN", "starting_structure": "a calculated one from the Materials Project"}, "ground_state": {"method": "r²SCAN", "program": "dft", "energy_above_hull_meV_per_atom": 2, "magnetic_order": "antiferromagnetic"}, "notes_on_the_results": {"notes": ["HSE06 puts the valence top at Γ, so the holes' masses may differ from these.", "The remaining notes are on the crystal's structure and ground state.", "Without a U, the gap in r²SCAN of a compound with moments on an open d shell can be several times too narrow."]}, "run_times": {"this_property": ["r²SCAN single point with band energies, 6 runs (30 atoms, 96 k-points, spin-polarised): from 84 s (bands at 1 k-point) to 5.1 min (bands at 320 k-points) on 16 vCPUs (AMD EPYC), summing to 23 min.", "BoltzTraP2, band interpolation and Boltzmann transport (30 atoms, 10 bands, 596 irreducible k-points): 10 s on 4 vCPUs (AMD EPYC).", "Together these used 6.0 vCPU-hours."]}}